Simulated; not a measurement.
{"formula": "KU(PO4)2", "space_group": "R-3", "property": "refractive index and optical absorption", "method": {"name": "r²SCAN+U by independent particles, moved to HSE06's gap, without excitons, local fields, phonons or spin–orbit coupling", "program": "dft", "known_error": "We have no test on magnets, and in our tests on 54 other crystals with direct gaps over 1.2 eV, it missed the refractive index measured below the gap by 3% on average."}, "notes": ["In a magnet one shift for all transitions is crude, and those within an ion's own shell, which colour many such crystals, are missing. With uranium, spin–orbit coupling could lower the edge by anything from almost nothing to about 1.2 eV, and no value from this spectrum is corrected for that. If p, d or f levels of uranium form a band edge, spin–orbit coupling mixes them, which can brighten a weak or forbidden transition, though not one that parity forbids, and can shrink the spread between polarisations. r²SCAN+U misplaces the f levels of uranium, so the transitions from or to them are unreliable.", "Spin–orbit coupling, which is left out, splits a partly filled f shell, and may change the gap and this spectrum markedly.", "The onsets share the error of HSE06's gap. We have no test on such magnets, and in our tests on four magnetic dioxides of actinides HSE06 missed the measured gap by 0.3 eV on average.", "Coordinates of k are in the reciprocal axes of the conventional cell.", "The remaining notes are on the crystal's structure and ground state.", "The ground state's moments on uranium are the spins alone, without the orbital moments that spin–orbit coupling brings. The real moments on uranium, and their order, may be quite different, or they may vanish.", "In our tests on UO₂, CeO₂ and CeF₃, the gap in r²SCAN+U was about 1 to 3 eV too narrow (against the measured gaps in Chen and Kaltsoyannis, J. Phys. Chem. C 126, 11426, 2022; Lukens et al., Chemical Science, 2023; and Itoh et al., Journal of Luminescence, 2009).", "With spin–orbit coupling a gap in r²SCAN+U is usually too narrow, so it needn't be nearer the real one than the gap without.", "r²SCAN+U can choose the wrong magnetic order, or give one to a crystal that really has none."], "caution": "The crystal's structure or ground state is in some doubt; see the notes after the results.", "structure": {"cell": {"a": 5.09, "c": 24.52}, "sites": [["K", "3a", 0, 0, 0], ["U", "3b", 0, 0, 0.5], ["P", "6c", 0, 0, 0.2439], ["O", "6c", 0, 0, 0.304], ["O", "18f", 0.0363, 0.4002, 0.8853]], "relaxed_in": "r²SCAN+U (U = 1 eV on uranium)", "starting_structure": "a calculated one, made by putting other elements into a structure from the Materials Project or the Crystallography Open Database and relaxing it with the learned potential PET-OMat"}, "values": {"refractive_index_at_long_wavelengths": 1.73, "electronic_permittivity": 3.01, "refractive_index_at_589_nm": 1.77, "refractive_index_at_589_nm_by_polarisation": {"across c": 1.76, "along c": 1.79}, "birefringence_at_long_wavelengths": 0.032, "birefringence_at_589_nm": 0.036, "abbe_number": 26, "onset_of_direct_absorption_at_1_per_μm_eV": 4.29, "onset_above_band_gap_eV": 0.27, "onset_of_direct_absorption_at_10_per_μm_eV": 4.43, "direct_absorption_at_589_nm_per_μm": 0, "efficiency_of_an_ideal_solar_cell_0.5_μm_thick_by_direct_absorption_percent": 0.0}, "ground_state": {"method": "r²SCAN+U", "program": "dft", "energy_above_hull_meV_per_atom": 10, "magnetic_order": "ferromagnetic", "kind_of_order_is_decided_in_this_method": false}, "notes_on_the_results": {"notes": ["Every transition is moved up by 1.33 eV, which makes the least direct gap 4.03 eV, as in HSE06. That is also its band gap.", "The transition across r²SCAN+U's least direct gap, at the zone-boundary point k = (0, 0, 1.5), is forbidden or nearly so: its Kane energy 2|p|²/m is under 0.01 eV. The first transition at that point whose mean Kane energy is 1 eV or more lies 1.83 eV higher.", "Some polarisation reaches 1 per μm at 4.20 eV, and at 4.33 eV all of them do, a spread of 0.13 eV. By axis, it is first reached at 4.20 eV across c and 4.33 eV along c. In between, the strongest absorption falls back to 0.85 per μm, at 4.26 eV.", "Up to 11 eV, the mean ε₂, smoothed by 0.1 eV, has 5 peaks, of which the lowest in energy and the most prominent are 2.7 at 4.8 eV, 2.3 at 5.7 eV, 1.9 at 6.4 eV and 1.2 at 8.6 eV.", "The remaining notes are on the crystal's structure and ground state.", "The magnetic order is undecided, since the lowest states are too close to rank with confidence."]}, "run_times": {"this_property": ["HSE06 single point, 2 runs (12 atoms, 32 k-points, spin-polarised): 27 to 34 s each on 16 vCPUs (AMD EPYC).", "PBEsol+U single point, 2 runs (12 atoms, 16 k-points, spin-polarised): 5 to 6 s each on 4 vCPUs (AMD EPYC).", "PBEsol+U search for the lowest filling of the orbitals (12 atoms, 16 k-points, spin-polarised, light settings): 35 s on 4 vCPUs (AMD EPYC).", "r²SCAN+U single point with independent-particle optics, 2 runs (12 atoms, 242 k-points, spin-polarised): 23 s (1 k-point for the optics, 32 empty bands) and 3.1 min (51 empty bands, k·p interpolation between the k-points) on 16 vCPUs (AMD EPYC).", "Together these used 75 vCPU-minutes."]}}